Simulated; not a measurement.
{"formula": "HgP2", "space_group": "P6_3/mmc", "property": "refractive index and optical absorption", "method": {"name": "r²SCAN+rVV10 by independent particles, moved to HSE06's gap, without excitons, local fields, phonons or spin–orbit coupling", "program": "dft", "known_error": "In our tests on 54 crystals with direct gaps over 1.2 eV, it missed the refractive index measured below the gap by 3% on average, while Abbe numbers were about a quarter too high, and absorption near the edge was often only half the measured."}, "notes": ["Local fields would lower the index and the absorption most for light polarised perpendicular to its layers. In our tests on four layered semiconductors, that index less the one within the layers was 0.2 to 0.6 too high, so a large birefringence may be half the real one, and a small one many times too small or of the wrong sign. If p, d or f levels of Hg form a band edge, spin–orbit coupling mixes them, which can shrink the spread between polarisations."], "caution": "The crystal's structure or ground state is in some doubt; see the notes after the results.", "structure": {"cell": {"a": 3.264, "c": 14.633}, "sites": [["Hg", "2b", 0, 0, 0.25], ["P", "4f", "1/3", "2/3", 0.042]], "relaxed_in": "r²SCAN+rVV10", "starting_structure": "a calculated one from the Alexandria database"}, "values": {"refractive_index_at_long_wavelengths": 4.42, "electronic_permittivity": 19.6, "refractive_index_at_589_nm": 3.55, "refractive_index_at_589_nm_by_polarisation": {"across c": 3.6, "along c": 3.44}, "birefringence_at_long_wavelengths": 0.727, "birefringence_at_589_nm": 0.158, "abbe_number": null, "onset_of_direct_absorption_at_1_per_μm_eV": 0.6, "onset_above_band_gap_eV": 0.24, "onset_of_direct_absorption_at_10_per_μm_eV": 1.02, "direct_absorption_at_589_nm_per_μm": 42, "efficiency_of_an_ideal_solar_cell_0.5_μm_thick_by_direct_absorption_percent": 6.9}, "ground_state": {"method": "r²SCAN+rVV10", "program": "dft", "energy_above_hull_meV_per_atom": 38, "magnetic_order": "none"}, "notes_on_the_results": {"notes": ["Every transition is moved up by 0.04 eV, which makes the least direct gap 0.51 eV, as in HSE06. The band gap in HSE06 is 0.36 eV, and without phonons nothing is absorbed between the two.", "The transition across r²SCAN+rVV10's least direct gap, at K, is allowed: its Kane energy 2|p|²/m is 1.61 eV, as a mean over polarisations (0.00 across c and 4.8 along c).", "Some polarisation reaches 1 per μm at 0.52 eV, and at 0.85 eV all of them do, a spread of 0.33 eV. By axis, it is first reached at 0.85 eV across c and 0.52 eV along c.", "Up to 8 eV, the mean ε₂, smoothed, has peaks of 17 at 1.8 eV and 20 at 4.4 eV.", "Light of 589 nm lies above the direct gap, so the index there is the real part of a complex one, which we haven't tested and which can change fast with the wavelength. The mean index doesn't rise from 656 nm to 486, where it is 3.81 and 3.32, so it has no Abbe number.", "The mean indices, the absorption, its onsets and the efficiency are from n and k averaged over the three principal polarisations, whose permittivities are the eigenvalues of the complex tensor. The electronic permittivity is the mean of those eigenvalues in the static limit, and so needn't be the mean index squared. At 589 nm the three polarisations have indices of 3.44, 3.60 and 3.60, and coefficients 4πk/λ of 32, 46 and 46 per μm. Where the polarisations differ much, a real film or powder can be far from their mean, depending on its grains' size and orientation.", "Sunlight (AM1.5G) offers 67.5 mA/cm² above the band gap of 0.36 eV, of which a film 500 nm thick on a mirror, with no reflection at its front, absorbs 61.9 by direct transitions. With only the radiative loss of a perfect absorber with that gap, a film's efficiency would be 6.9%.", "Spin–orbit coupling, which is left out, narrows the band gap by 0.08 eV, but hardly changes the least direct one.", "The onsets share the error of HSE06's gap. In our tests on 27 semiconductors to which it gave under 1 eV, HSE06 missed the measured gap by 0.2 eV on average.", "The remaining notes are on the crystal's structure and ground state.", "Another structure of this formula, one built by analogy with a form of CdP₂, in space group Pna2_1, lies 34 meV per atom below the crystal.", "In r²SCAN+rVV10, a gap as narrow as this crystal's is often half the real one, or less."]}, "run_times": {"this_property": ["HSE06 single point with band energies, 4 runs (6 atoms): from 7 s (50 k-points, bands at 2 k-points) to 25 s (128 k-points, bands at 3 k-points) on 16 vCPUs, summing to 51 s.", "r²SCAN+rVV10 single point with independent-particle optics, 2 runs (6 atoms, 363 k-points): 7 s (1 k-point for the optics, 9 empty bands) and 4.2 min (26 empty bands) on 4 vCPUs (Intel Xeon).", "Together these used 31 vCPU-minutes.", "Of these, the runs added for an absorption spectrum (methods run: r²SCAN+rVV10) used 17 vCPU-minutes.", "A calculation may also rest on runs that weren't added for it."]}}